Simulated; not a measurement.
{"formula": "ScVGe", "space_group": "I4/mmm", "property": "magnetocrystalline anisotropy and orbital moments", "method": {"name": "r²SCAN with spin–orbit coupling, in the projected form, by second variation, summed by tetrahedra, without the spins' canting", "program": "dft", "known_error": "On 20 ferromagnetic metals in our tests, given their measured structures and orders, it had the measured easy direction for 16 and the anisotropy constant within a factor of two for 10, but another order can reverse its sign. r²SCAN has no unique form for spins that can tilt. On 60 random magnets with small cells, in the DFT code but with smearing, older PAW data and coarser k-meshes, the spin–orbit part in its multicollinear form, which we trust less, differed from the projected form's by a median of 21%, and had the other sign for 6."}, "notes": ["In the calculated order, spins are opposed in all of the V–V pairs at 2.73 Å and in none at 3.86 Å. The real crystal's pattern can be another.", "The anisotropy is for 0 K, and includes the dipolar energy. We haven't tested the orbital moments against measurements.", "The remaining notes are on the crystal's structure and ground state.", "r²SCAN can give a metal moments that are too large, or that the real one lacks, and can choose the wrong order.", "r²SCAN's large moments on V made several metals' volumes over 5% too large in our tests."], "structure": {"cell": {"a": 3.858, "c": 14.304}, "sites": [["Sc", "4e", 0, 0, 0.1692], ["V", "4c", 0, 0.5, 0], ["Ge", "4e", 0, 0, 0.3696]], "relaxed_in": "r²SCAN", "starting_structure": "a calculated one, made by putting other elements into a structure from the Materials Project or the Crystallography Open Database and relaxing it with the learned potential PET-OMat"}, "values": {"anisotropy_constant_MJ_per_m3": 0.25, "anisotropy_energy_meV_per_magnetic_atom": 0.085, "easy_axis": "c", "direction_is_clear_of_the_k_point_error": true, "orbital_moments_μB": {"spins along c": {"V": -0.025}, "spins along a": {"V": -0.021}}}, "ground_state": {"method": "r²SCAN", "program": "dft", "energy_above_hull_meV_per_atom": 0, "magnetic_order": "antiferromagnetic"}, "notes_on_the_results": {"notes": ["Spin–orbit coupling is added to the collinear state by second variation. In r²SCAN the spin moments within atomic spheres are V ±1.81 μB.", "The easy axis is c. Spins at right angles to it, along a, cost 0.085 meV per magnetic atom more, so K = 0.255 MJ/m³, to within about 0.021 from the k-points and how they are summed.", "In meV per magnetic atom, the energy along a less that along c is made of +0.049 from spin–orbit coupling in second variation with smearing, +0.014 from removing the smearing and +0.021 from the dipolar fields between the atoms (without a sample's shape). Half the change in each element's spin–orbit energy is Sc −0.002, V +0.038, Ge +0.013. That splits what two elements cause together equally between them, and would add up to the first part if second order were exact.", "Orbital moments are means over a site's atoms, projected on orthogonalised (Löwdin) atomic orbitals, in second variation, and positive where parallel to the atom's spin.", "The dipolar part is summed over the spin density of the run without spin–orbit coupling. It leaves out each atom's field on itself, taking an atom to be all the points that lie nearest to it. With touching spheres as the atoms, it would be +0.023 meV per magnetic atom, in place of +0.021.", "In its projected form, r²SCAN sees the spin density only along the direction that is being tested, so a tilt of the spins away from that direction has no exchange field. Symmetry lets the spins cant when they lie along some of these directions. The projected form leaves out the energy of that canting, which can exceed the whole anisotropy, and reverse its sign.", "The finest k-mesh has 1,600 points. The directions' energies are summed on it by tetrahedra, which have no smearing but converge more slowly with the k-mesh. The density, the spin and orbital moments and the elements' shares have a Gaussian smearing of 0.1 eV. The PAW data and the cutoff, of 429 eV, are the defaults of the DFT code."]}, "run_times": {"this_property": ["r²SCAN single point (12 atoms, 200 k-points, spin-polarised): 25 s on 4 vCPUs (Intel Xeon).", "NumPy and SciPy, dipolar sum over the spin density: 8 s on 4 vCPUs (Intel Xeon).", "r²SCAN single point with force-theorem magnetic anisotropy, continued from the converged state (12 atoms, 200 k-points, 1,600-point k-mesh for the non-self-consistent bands, spin-polarised): 3.8 min on 4 vCPUs (Intel Xeon).", "Together these used 17 vCPU-minutes."]}}